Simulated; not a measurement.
{"formula": "LaRuGa2", "space_group": "P2_1/m", "property": "electric field gradients and quadrupole couplings", "method": {"name": "r²SCAN", "program": "dft", "known_error": "In our tests on 74 crystals, 83 quadrupole couplings of various elements lay typically 10% from the measured ones, and within 25% four times in five, though small ones can be far off."}, "notes": ["The gradients are for atoms at rest. Vzz is the tensor's principal value of largest size. A coupling is the size of eQVzz/h, for the isotope's tabulated quadrupole moment Q (Stone, IAEA, INDC(NDS)-0833, 2021)."], "caution": "Some of these results are doubtful; see the notes after them.", "values": {"sites": {"La": {"Vzz_1e21_V_per_m2": 5.08, "asymmetry": 0.96, "isotope": "139La", "quadrupole_coupling_size_MHz": 25.3, "highest_NQR_line_MHz": 4.89}, "Ru": {"Vzz_1e21_V_per_m2": 13.9, "asymmetry": 0.25, "isotope": "101Ru", "quadrupole_coupling_size_MHz": 154, "highest_NQR_line_MHz": 45.8}, "Ga": {"Vzz_1e21_V_per_m2": -5.3, "asymmetry": 0.71, "Vzz_axis": "at 21° to its shortest bond (to Ru)", "isotope": "69Ga", "quadrupole_coupling_size_MHz": 21.9, "highest_NQR_line_MHz": 11.8}}}, "structure": {"cell": {"a": 4.449, "b": 6.867, "c": 5.319, "beta": 106.51}, "sites": [["La", "2e", 0.0368, 0.25, 0.1374], ["Ru", "2e", 0.8562, 0.25, 0.5932], ["Ga", "4f", 0.3963, 0.0587, 0.7021]], "relaxed_in": "r²SCAN", "starting_structure": "a calculated one from the Open Quantum Materials Database"}, "ground_state": {"method": "r²SCAN", "program": "dft", "energy_above_hull_meV_per_atom": 27, "magnetic_order": "none"}, "notes_on_the_results": {"notes": ["By Löwdin's projections, Ga's p orbital along the axis of Vzz holds 0.77 electrons, and the two across it 0.69 each on average. These counts move charge from anions to cations, so they compare only between sites with like neighbours, and to about 0.03 electron. In our tests an imbalance of under 0.2 electron followed the gradient poorly.", "At La and Ru, a coarser mesh of k-points may change the gradient by up to a quarter, or by 0.04 × 10²¹ V/m² where it is small.", "Where the asymmetry is near 1, Vzz's sign and axis say little.", "The remaining notes are on the crystal's structure and ground state.", "The crystal lies 27 meV per atom above another structure of this formula, one from OQMD in space group Pnma."]}, "run_times": {"this_property": ["r²SCAN single point with electric field gradients, 2 runs (8 atoms): 21 s (1,152 k-points) and 35 s (2,520 k-points) on 16 vCPUs (AMD EPYC).", "r²SCAN single point (8 atoms, 576 k-points): 16 s on 16 vCPUs (AMD EPYC).", "Together these used 19 vCPU-minutes."]}}